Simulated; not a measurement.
{"formula": "Ca2Ni12P7", "space_group": "P-6", "property": "surface energy and work function", "of": {"face": "(1 1 -2 0)", "terminations": ["Ni, with CaP (out of Ca2P) at 0.14 Å, Ni at 0.25 Å and NiP at 1.00 Å beneath it as cut", "Ca (out of Ca2P), with NiP at 0.84 Å and P at 1.33 Å beneath it as cut"]}, "method": {"name": "r²SCAN on a slab", "program": "dft", "known_error": "In our r²SCAN tests, work functions were 0.2 eV too low on average and up to 0.7 (37 faces of 16 crystals), and five elements' mean surface energies within 21% of measurement; compounds' are untested."}, "notes": ["The slab has no spin, so any moment that Ni would take up at the face is left out.", "The surface stress is rough: in our test on one face of a metal, it went from 0.8 to 1.9 N/m with the mesh and the thickness.", "The cut isn't flat, but goes round some atoms.", "The slab's two sides differ, so its energy and stress are their means, and any pair of numbers is in the order of the terminations.", "The slab is bare and stoichiometric. A learned potential (PET-OMat) chose its cut and starting positions, from which r²SCAN relaxed it, with its middle held. A reconstruction may have been missed, and no other thickness was tried."], "structure": {"cell": {"a": 9.007, "c": 3.651}, "sites": [["Ca", "1a", 0, 0, 0], ["Ca", "1d", "1/3", "2/3", 0.5], ["Ni", "3j", 0.0989, 0.393, 0], ["Ni", "3j", 0.3929, 0.2118, 0], ["Ni", "3k", 0.0466, 0.7627, 0.5], ["Ni", "3k", 0.5472, 0.1201, 0.5], ["P", "1e", "2/3", "1/3", 0], ["P", "3j", 0.0744, 0.6294, 0], ["P", "3k", 0.2643, 0.038, 0.5]], "relaxed_in": "r²SCAN", "starting_structure": "a calculated one from the Materials Cloud three-dimensional crystals database, as copied in the data set Massive Atomic Diversity", "slab": {"atoms": 63, "thickness_A": 13.5, "surface_cell": {"a": 3.65, "b": 15.6, "gamma": 90.0}}}, "values": {"mean_surface_energy_J_per_m2": 1.39, "work_function_eV": [3.89, 3.38], "mean_tensile_surface_stress_averaged_over_directions_N_per_m": 1.0, "outer_atoms_move_out_from_slab_middle_A": [{"Ni": -0.29}, {"Ca": 0.05}]}, "ground_state": {"method": "r²SCAN", "program": "dft", "energy_above_hull_meV_per_atom": 17, "magnetic_order": "none"}, "notes_on_the_results": {"notes": ["The cut breaks 19.3 Ni–Ni (2.57 to 2.89 Å), 17.6 Ni–P (2.14 to 2.56 Å) and 7.0 Ca–P (2.85 to 2.88 Å) bonds per nm², for the two new faces together.", "Another cut of this face gives 1.46 J/m², as the mean of its two sides."]}, "run_times": {"this_property": ["The learned potential PET-OMat, first guess at the structure, which DFT may not use (21 atoms): 10 s on 4 vCPUs (AMD EPYC).", "The learned potential PET-OMat, screening and relaxations of candidate slabs, 4 runs: from 35 s (at most 112 atoms, 1 face) to 4.5 min (at most 112 atoms, 10 faces) on 16 vCPUs, summing to 7.6 min.", "r²SCAN relaxation in a fixed cell, 4 runs (cell with vacuum): from 39 s (42 atoms, 40 k-points, 5 steps) to 5.1 min (63 atoms, 30 k-points, 5 steps) on 16 vCPUs, summing to 11 min.", "r²SCAN single point, 7 runs: from 15 s (21 atoms, 648 k-points) to 4.8 min (63 atoms, 60 k-points, cell with vacuum) on 16 vCPUs, summing to 13 min.", "Together these used 8.5 vCPU-hours.", "These runs were for 4 cuts of its faces together."]}}